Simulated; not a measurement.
{"formula": "YInO3", "space_group": "R-3c", "property": "Seebeck coefficient against doping and temperature", "of": {"carriers": "holes"}, "method": {"name": "Boltzmann equation at a constant relaxation time, on HSE06's bands with spin–orbit coupling, as our own script fitted them to its levels and r²SCAN's", "program": "The DFT code and BoltzTraP2 26.3.1", "known_error": "In our only tests with gaps over 1 eV in r²SCAN, on three oxides and TiCoSb, whose gaps reach 2.2 eV, it fell short of all 14 measured coefficients, typically by a third."}, "notes": ["BoltzTraP2 interpolated the bands from 217 k-points that symmetry leaves distinct, and misses further points near the edges by about 2 meV.", "Each mass is that of one parabolic band with as many holes and the same conductivity or Seebeck coefficient.", "The values without an axis are for grains of all orientations side by side.", "While one sign of carrier conducts, the coefficient depends on how the relaxation time changes with energy, and not on its length. The second set of values has scattering in proportion to the density of states, which in doped crystals missed measurements by more, nearly always falling short, and sometimes had the wrong sign.", "Doping only moves the Fermi level in the static crystal's bands, which is crude at 10²¹ per cm³. Phonon drag and polarons are left out, and whether the crystal can be so doped or so heated isn't calculated.", "The remaining notes are on the crystal's structure and ground state.", "The gap in r²SCAN is typically 20 to 30% too narrow, by our tests."], "caution": "Some of these results are doubtful; see the notes after them.", "values": {"net_doping_per_cm3": [1e+18, 1e+19, 1e+20, 1e+21], "seebeck_coefficient_microvolt_per_K": {"300 K": [713, 515, 319, 136], "600 K": [785, 586, 388, 193], "900 K": [819, 620, 422, 224]}, "seebeck_coefficient_with_scattering_by_density_of_states_microvolt_per_K": {"300 K": [655, 457, 265, 112], "600 K": [756, 558, 361, 175], "900 K": [797, 599, 401, 206]}, "seebeck_coefficient_by_axis_microvolt_per_K": {"a": {"300 K": [712, 514, 318, 134], "600 K": [782, 584, 386, 190], "900 K": [814, 616, 418, 220]}, "c": {"300 K": [715, 516, 320, 139], "600 K": [790, 592, 394, 199], "900 K": [827, 628, 430, 233]}}, "conductivity_over_relaxation_time_1e18_per_ohm_m_s": {"300 K": [0.019, 0.19, 1.9, 18], "600 K": [0.017, 0.17, 1.6, 16], "900 K": [0.015, 0.15, 1.5, 14]}, "conductivity_over_relaxation_time_by_axis_1e18_per_ohm_m_s": {"a": {"300 K": [0.019, 0.19, 1.9, 17], "600 K": [0.016, 0.16, 1.6, 15], "900 K": [0.014, 0.14, 1.4, 13]}, "c": {"300 K": [0.02, 0.2, 1.9, 18], "600 K": [0.017, 0.17, 1.7, 17], "900 K": [0.016, 0.16, 1.6, 15]}}, "fermi_level_below_the_valence_band_top_eV": {"300 K": [-0.15, -0.09, -0.03, 0.05], "600 K": [-0.35, -0.24, -0.11, 0.02], "900 K": [-0.58, -0.4, -0.22, -0.03]}, "conductivity_mass_in_electron_masses": {"300 K": [1.5, 1.5, 1.5, 1.6], "600 K": [1.7, 1.7, 1.7, 1.8], "900 K": [1.9, 1.9, 1.9, 2.0]}, "seebeck_mass_in_electron_masses": {"300 K": [5.5, 5.5, 5.5, 5.3], "600 K": [4.8, 4.8, 4.8, 4.5], "900 K": [4.1, 4.1, 4.1, 3.9]}, "highest_power_factor_over_relaxation_time_1e10_W_per_m_K2_s": {"300 K": 33, "600 K": 59, "900 K": 70}, "doping_at_that_power_factor_per_cm3": {"300 K": 7e+20, "600 K": 1e+21, "900 K": 1e+21}, "seebeck_coefficient_at_that_power_factor_microvolt_per_K": {"300 K": 159, "600 K": 193, "900 K": 224}, "gap_of_these_bands_eV": 4.29}, "structure": {"cell": {"a": 5.765, "c": 13.781}, "sites": [["Y", "6a", 0, 0, 0.25], ["In", "6b", 0, 0, 0], ["O", "18e", 0.3769, 0, 0.25]], "relaxed_in": "r²SCAN", "starting_structure": "a guess, made by putting other elements into a known structure and scaling its cell"}, "ground_state": {"method": "r²SCAN", "program": "dft", "energy_above_hull_meV_per_atom": 161, "magnetic_order": "none"}, "notes_on_the_results": {"notes": ["The bands are r²SCAN's, corrected by a fit to HSE06's own levels at 54 k-points. Near the edges the fit misses a point that is left out of it by about 1 meV, on average.", "The bands have a gap of 4.29 eV, against a gap of 3.46 eV in r²SCAN with spin–orbit coupling.", "Within 0.3 eV of their top, the valence bands have maxima at the zone-boundary point k = (0, 0.5, 1) (3 valleys) and at Γ (one valley, 0.08 eV lower). Here k is in the reciprocal axes of the conventional cell. Valleys with a barrier of under 15 meV between them count as one.", "The highest power factor is sought among the dopings of 10¹⁷ to 10²¹ per cm³ that give the coefficient the carriers' own sign, and leave the Fermi level within 0.5 eV of the gap. At 600 and 900 K it is still rising at one of those limits.", "The remaining notes are on the crystal's structure and ground state.", "Another structure of this formula, a measured one (COD 4031663) in space group P6_3cm, lies 157 meV per atom below the crystal."]}, "run_times": {"this_property": ["r²SCAN+SOC single point with band energies, 3 runs (10 atoms, 4×4×4 k-mesh): from 6 s (bands at 44 k-points) to 19 s (bands at 173 k-points) on 16 vCPUs (AMD EPYC), summing to 31 s.", "r²SCAN+SOC single point with band energies (10 atoms, 4×4×4 k-mesh, bands at 6 k-points): 11 s on 4 vCPUs (Intel Xeon).", "Gaussian-process model of a hybrid's correction to the bands, 3 runs: 2 s each on 4 vCPUs (AMD EPYC), summing to 6 s.", "HSE06+SOC single point with band energies, 2 runs (10 atoms, 3×3×3 k-mesh, light settings): 43 s (bands at 20 k-points) and 51 s (bands at 28 k-points) on 16 vCPUs (AMD EPYC).", "BoltzTraP2, band interpolation and Boltzmann transport (10 atoms, 8 bands, 217 irreducible k-points): 7 s on 4 vCPUs (AMD EPYC).", "BoltzTraP2, band interpolation and search for valleys (10 atoms, 8 bands, 217 irreducible k-points): 4 s on 4 vCPUs (AMD EPYC).", "Together these used 35 vCPU-minutes."]}}